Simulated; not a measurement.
{"title": "Dissociative adsorption, on bare AlN(10-10): Si₂Cl₆ dissociates at its bond to SiCl₃", "sort": "dissociative adsorption", "process": "Steps of this sort occur in chemical vapour and atomic layer deposition. These molecules and this surface are one of many combinations that were calculated for comparison, and need not be a working process.", "equation": "Si₂Cl₆ → SiCl₃* + SiCl₃*", "notation": "A star marks what is bound to the surface. SiCl₃ is trichlorosilyl.", "surface": "bare AlN(10-10)", "molecules": ["Si₂Cl₆, hexachlorodisilane (HCDS)"], "series": [{"series": "on several surfaces: Si₂Cl₆ dissociates at its bond to SiCl₃", "what_changes": "the surface", "here": "bare AlN(10-10)"}], "method": {"slab": "The slab was cut from the bulk crystal, with 4 bilayers and a bare, relaxed back. The lowest 2 are held. The cell has r²SCAN+rVV10's own lattice constants. For this record DFT relaxed all but the 48 held atoms of the slab's 96 (Al₄₈N₄₈), in a periodic cell of 10.56 by 9.95 Å at 118° (0.93 nm²) that is 25 Å high.", "dft": "Plane-wave PAW DFT in our DFT code, with a cutoff of 510 eV (around which the plane waves fade out), the Γ point alone, Gaussian smearing of 0.01 eV and a dipole correction. Each gas is one molecule in a box, at the same cutoff. Structures were converged on r²SCAN+rVV10's own forces, to 0.03 eV/Å unless a doubt says otherwise, by our optimiser, in which a learned potential only chooses the next point. Each energy is then a single point with a search for lower electronic states, magnetic ones included. The values in HSE06-D3(BJ), rev-vdW-DF2, RPBE and ωB97M-V are such single points on r²SCAN+rVV10's structures, and not those methods' own minima or saddles. RPBE has no dispersion term, so can put a state that dispersion binds, as it does a large adsorbed molecule, far too high.", "search": "Paths were searched with the potential PET-MAD (PET-MAD-S 1.6, learned from r²SCAN without spin), with D3(BJ) added. From 3 choices of reacting atoms it relaxed 240 poses with the bonds half made, tried to climb from 17 of them to saddles, and drove the bonds from 78 other starts, and found 0 paths. The choices were of these sorts: with the molecule's Si brought to an N atom bonded to three Al, and its Si to an Al atom bonded to three N, across the bond between those; with the molecule's Si brought to an N atom bonded to three Al, and its Si to an Al atom bonded to three N; with the molecule's Si brought to an N atom bonded to four Al, and its Si to an Al atom bonded to three N, across the bond between those. A second learned potential made 79 further searches for saddles and relaxed 200 poses of the adsorbed gas. A path, or another reaction altogether, may exist.", "zero_point_terms": "They are harmonic, from the vibrations of 14 atoms at and around the reacting bonds, with all the others held. Each is for r²SCAN+rVV10's own states, and needn't suit a method whose value is between others."}, "known_errors": ["This sort of step missed our check against measurements. Against 2 measured activation energies of water's and methanol's sticking on Si(001), with zero-point terms added, r²SCAN+rVV10 was off by 0.45 eV on average (123% of their mean size), and too low in each. On the same structures the error was 0.27 eV (74%) in HSE06-D3(BJ), 0.33 eV (92%) in rev-vdW-DF2, 0.15 eV (40%) in RPBE. An apparent activation energy of sticking is only a rough measure of the saddle's energy from the gas. No precursor was checked.", "In 97 random steps of this kind, searched with one potential, a second search with twice the tries found a path more than 0.1 eV lower, or one with no barrier, in 16, where barriers averaged 0.9 eV. Three slower ones hadn't ended, and neither search can find a mechanism that wasn't among its routes.", "On our structures, mostly of non-metals, VASP's single points repeated 133 of r²SCAN+rVV10's barriers to 0.008 eV on average (1% of their mean size), and 159 reaction energies to 0.012 eV (1%). A finer k-mesh moved such values by under 0.01 eV on average (under 1%), and by 0.17 eV at most.", "Energies are electronic ones, extrapolated to no smearing, with no zero-point, thermal or entropy terms and no spin–orbit coupling. They hold for this slab and coverage, and the slab's size wasn't varied for this case."], "reacting_bonds": {"where_the_product's_search_began": "with the molecule's Si brought to an N atom bonded to three Al, and its Si to an Al atom bonded to three N, across the bond between those", "bonds_to_form": ["Si97–N93", "Si99–Al87"], "bonds_to_break": ["Si97–Si99"], "bonds_free_to_break_or_stay": ["N93–Al87"]}, "outcome": "No path for this step was found, so the barrier is unknown. One search ended thus: “The search with the potential found no path.” The product is the lowest that a separate search with the potential found, relaxed by DFT.", "values": [{"quantity": "barrier", "definition": "No path was found.", "eV": null}, {"quantity": "reaction energy", "definition": "The energy of the surface after the step less that of the reactants apart. It's negative where the step releases energy.", "eV": {"r²SCAN+rVV10": -3.31, "HSE06-D3(BJ)": -3.88, "rev-vdW-DF2": -3.05, "RPBE": -1.14, "ωB97M-V": -3.65}, "agreement": "The slab's 4 methods with dispersion agree on the sign, and span 0.83 eV, or 25% of r²SCAN+rVV10's value. RPBE, without dispersion, has the same sign as r²SCAN+rVV10.", "zero_point_term_to_add_eV": {"r²SCAN+rVV10": 0.02}}], "states": {"about": "All of these are r²SCAN+rVV10's, unless a key names another method. An atom's number is its place in the cell, and a bonded neighbour is any atom within about 1.3 times the sum of the covalent radii, which at a saddle can be a mere contact. Energies count from the surface before the step, with any arriving gas far away. A slab's gap and edges are those of the whole thin slab at its k-points, surface states and underside included, so they aren't the material's own. Where a molecule has no bound empty level, its LUMO is a state of its box. The dipole is the whole cell's, and is positive where its positive end is on top.", "in_order": [{"state": "the surface before the step", "is": "a minimum", "lengths_Å": {"N93–Al87": 1.76}, "bonded_neighbours_Å": {"Al87": "N93 1.76, N83 1.83, N81 1.83", "N93": "Al87 1.76, Al76 1.83, Al78 1.83"}, "bader_charges_e": {"Al87": 2.43, "N93": -2.42}, "gap_eV": {"r²SCAN+rVV10": 3.15, "HSE06-D3(BJ)": 3.91}, "band_edges_from_the_vacuum_eV": {"r²SCAN+rVV10": {"highest_filled": -5.82, "lowest_empty": -2.67}, "HSE06-D3(BJ)": {"highest_filled": -6.32, "lowest_empty": -2.42}}, "dipole_e_Å": 0.0}, {"state": "the arriving gas", "is": "a molecule of Si₂Cl₆", "lengths_Å": {"Si97–Si99": 2.33}, "bonded_neighbours_Å": {"Si97": "Cl103 2.03, Cl102 2.03, Cl104 2.03, Si99 2.33", "Si99": "Cl98 2.03, Cl101 2.03, Cl100 2.03, Si97 2.33"}, "bader_charges_e": {"Si97": 2.27, "Si99": 2.27}, "homo_lumo_gap_eV": {"r²SCAN+rVV10": 6.07, "HSE06-D3(BJ)": 6.81}}, {"state": "the surface after the step", "is": "a minimum", "energy_eV": -3.31, "lengths_Å": {"Si97–N93": 1.69, "Si99–Al87": 2.69, "Si97–Si99": 3.7, "N93–Al87": 2.03}, "bonded_neighbours_Å": {"Al87": "N83 1.84, N81 1.87, N93 2.03, Si99 2.69", "N93": "Si97 1.69, Al76 2.00, Al78 2.00, Al87 2.03", "Si97": "N93 1.69, Cl104 2.02, Cl103 2.03, Cl102 2.14", "Si99": "Cl98 2.07, Cl101 2.07, Cl100 2.24, Al87 2.69"}, "bader_charges_e": {"Al87": 2.41, "N93": -2.44, "Si97": 3.04, "Si99": 1.53, "sum over the atoms from the gas": -0.13}, "gap_eV": {"r²SCAN+rVV10": 3.01, "HSE06-D3(BJ)": 3.76}, "band_edges_from_the_vacuum_eV": {"r²SCAN+rVV10": {"highest_filled": -5.99, "lowest_empty": -2.99}, "HSE06-D3(BJ)": {"highest_filled": -6.58, "lowest_empty": -2.82}}, "dipole_e_Å": -0.21, "other_bonds_since_the_reactants": "Al88–Cl102 and Al89–Cl100 formed"}]}, "structures": {"about": "Positions in Å of the reacting groups and the atoms that hold them, with the vacuum along +z. The slab is periodic in its plane, so two bonded atoms may be printed a cell apart. The minima and saddles are r²SCAN+rVV10's.", "the surface before the step": "Al76 2.75 1.45 14.09; Al78 5.48 2.91 14.09; N81 4.19 -1.26 14.02; N83 6.93 0.20 14.02; Al87 5.21 0.12 14.65; Al88 2.87 4.51 14.65; Al89 7.95 1.58 14.65; N93 4.39 1.66 14.86", "the surface after the step": "Al76 2.70 1.43 14.03; Al78 5.53 2.92 14.07; N81 4.20 -1.23 14.07; N83 6.94 0.23 14.02; Al87 5.41 -0.14 14.98; Al88 2.82 4.54 14.74; Al89 7.99 1.56 14.82; N93 4.39 1.61 15.07; Si97 4.05 1.97 16.69; Cl98 7.85 -2.20 17.75; Si99 6.69 -0.54 17.32; Cl100 8.36 0.94 17.05; Cl101 6.12 -0.08 19.25; Cl102 2.57 3.49 16.91; Cl103 3.21 0.46 17.75; Cl104 5.53 2.86 17.73"}, "run_times": ["search for the step's paths with the learned potential PET-MAD and D3(BJ), 2 runs (104 atoms): 9,165 to 12,322 s each on 16 vCPUs (AMD EPYC).", "first guesses at the step's saddles with the learned potential PET-MAD and D3(BJ), 2 runs (104 atoms): 229 to 355 s each on 16 vCPUs (AMD EPYC, Intel Xeon).", "searches for saddles and their ends with a learned potential, and not DFT, 4 runs (104 atoms): 8 to 571 s each on one shared H100.", "relaxations with a learned potential, and not DFT, 3 runs (104 atoms): 24 to 50 s each on one shared H100.", "checks of the proposed structures with the learned potential PET-MAD and D3(BJ), 3 runs (104 atoms): 17 to 35 s each on 8 vCPUs (AMD EPYC, Intel Xeon).", "search for the lowest product with the learned potential PET-MAD and D3(BJ) (104 atoms): 223 s on 16 vCPUs (Intel Xeon).", "r²SCAN+rVV10 relaxation in our DFT code, with the learned potential PET-MAD choosing the steps, 2 runs (96 to 104 atoms): 23 to 37 s each on 16 vCPUs (AMD EPYC).", "r²SCAN+rVV10 single point in our DFT code, with a search for lower electronic states, 2 runs (96 to 104 atoms): 24 to 41 s each on 16 vCPUs (AMD EPYC, AMD EPYC 9755).", "r²SCAN+rVV10 relaxation of a molecule in our DFT code, with the learned potential PET-MAD choosing the steps (8 atoms): 21 s on 8 vCPUs (AMD EPYC).", "r²SCAN+rVV10 single point of a molecule in our DFT code, with a search for lower electronic states (8 atoms): 29 s on 8 vCPUs (AMD EPYC).", "rev-vdW-DF2 single point of a molecule in our DFT code, with a search for lower electronic states (8 atoms): 17 s on 8 vCPUs (AMD EPYC).", "RPBE single point of a molecule in our DFT code, with a search for lower electronic states (8 atoms): 11 s on 8 vCPUs (AMD EPYC).", "HSE06-D3(BJ) single point of a molecule in our DFT code, with a search for lower electronic states (8 atoms): 14 s on one H200.", "ωB97M-V single point of a molecule in our DFT code, with a search for lower electronic states (8 atoms): 13 s on one H200.", "rev-vdW-DF2 single point in our DFT code, with a search for lower electronic states, 2 runs (96 to 104 atoms): 18 to 35 s each on 16 vCPUs (AMD EPYC, AMD EPYC 9755).", "RPBE single point in our DFT code, with a search for lower electronic states, 2 runs (96 to 104 atoms): 11 to 20 s each on 16 vCPUs (AMD EPYC, AMD EPYC 9755).", "HSE06-D3(BJ) single point in our DFT code, with a search for lower electronic states (96 atoms): 13 s on one H200.", "ωB97M-V single point in our DFT code, with a search for lower electronic states (96 atoms): 18 s on one H200.", "HSE06-D3(BJ) single point in our DFT code, with a search for lower electronic states (104 atoms): 10 s on one H100.", "ωB97M-V single point in our DFT code, with a search for lower electronic states (104 atoms): 17 s on one H100.", "r²SCAN+rVV10 force constants by finite differences in our DFT code, 2 runs (96 to 104 atoms): 105 to 517 s each on 16 vCPUs (AMD EPYC, AMD EPYC 9755).", "r²SCAN+rVV10 force constants by finite differences in our DFT code (8 atoms): 207 s on 8 vCPUs (AMD EPYC)."]}